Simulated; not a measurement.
{"formula": "AgCuZnF6", "space_group": "C2/c", "property": "relaxed structure and formation energy", "method": {"name": "r²SCAN+U (U = 3 eV on Cu)", "program": "dft", "known_error": "On oxides, oxysalts and halides of mono- and divalent Cu in our tests, each left out of the fit of its elements' energies, it missed measured formation enthalpies by 0.02 eV per atom on average. Its competing phases and elements may have used one too. Put on one zero, their energies agreed within 0.13 meV per atom in nine of ten, but about one magnetic run in fifty ended in another state."}, "notes": ["A learned potential took the relaxation's first steps, and DFT finished it. No distortion of lower symmetry was looked for, except any that an order of spins or orbitals brings, so the crystal may be unstable against one.", "The hull is built from a list of measured and predicted phases of these elements, in the same method. Most of those were relaxed by a learned potential and then loosely by DFT, which in a few left the potential's cell as it was.", "The energies of the metals with a U, and of O₂, F₂ and Cl₂, each have a shift that is fitted to measured formation enthalpies.", "A label such as F1 counts that element's sites, in the structure's order.", "The formation energy is relative to fcc Ag, Cu's fitted energy, hcp Zn and F₂'s fitted energy.", "Our list of phases has no other structure of this formula, so none was compared.", "Its gap is called direct or indirect in the zone of the magnetic cell, which is twice as large as the crystal's primitive cell and folds its bands.", "r²SCAN+U can choose the wrong magnetic order, or give one to a crystal that really has none.", "Where Cu is beyond divalent, the gap and the moments can be false: r²SCAN with a U gave both to LaCuO₃, whose films are paramagnetic metals (Wang et al., arXiv:2504.07369, 2025).", "With a U, an order of the d orbitals can distort a crystal far more than it really does."], "caution": "Some of these results are doubtful; see the notes after them.", "values": {"formation_energy_eV_per_atom": -1.913, "energy_above_hull_meV_per_atom": 29, "band_gap_eV": 0.88, "gap_is_direct": true, "least_direct_gap_eV": 0.88, "density_g_per_cm3": 5.09, "volume_Å3_per_atom": 12.71, "magnetic_order": "antiferromagnetic", "kind_of_order_is_decided_in_this_method": true, "net_moment_μB_per_formula_unit": 0.0, "dimensions_of_bonding": 3, "is_polar": false, "nearest_neighbours_Å": {"Cu–F": 1.91, "Zn–F": 2.0, "Ag–F": 2.08}, "neighbours": {"Ag": "6 F (2 at 2.08, 2 at 2.23 and 2 at 2.50 Å) [AgF₆ octahedron, uneven bonds, angles 87 to 93°]", "Cu": "6 F (2 at 1.91, 2 at 1.94 and 2 at 2.22 Å) [CuF₆ octahedron, uneven bonds, angles 81 to 98°]", "Zn": "6 F (2 at 2.00, 2 at 2.02 and 2 at 2.05 Å) [ZnF₆ octahedron, angles 79 to 96°]", "F1": "1 Cu at 1.94 Å, 1 Zn at 2.05 Å and 1 Ag at 2.23 Å", "F2": "1 Zn at 2.02 Å, 1 Ag at 2.08 Å and 1 Cu at 2.22 Å", "F3": "1 Cu at 1.91 Å, 1 Zn at 2.00 Å (Cu–F–Zn 103°) and 1 Ag at 2.50 Å"}, "shortest_distances_of_other_pairs_Å": {"Cu–Zn": 3.03, "Ag–Zn": 3.69, "Ag–Cu": 3.74}, "lowest_mixture_of_other_formulas": [{"formula": "AgF2", "space_group": "Pbca", "share_of_atoms": 0.333, "formation_energy_eV_per_atom": -1.342, "structure_is_from": "the Materials Project"}, {"formula": "CuF2", "space_group": "P2_1/c", "share_of_atoms": 0.333, "formation_energy_eV_per_atom": -1.878, "structure_is_from": "the Materials Project"}, {"formula": "ZnF2", "space_group": "P4_2/mnm", "share_of_atoms": 0.333, "formation_energy_eV_per_atom": -2.605, "structure_is_from": "the Materials Project"}], "energy_above_that_mixture_meV_per_atom": 29}, "structure": {"cell": {"a": 5.387, "b": 8.956, "c": 9.502, "beta": 93.56}, "sites": [["Ag", "4a", 0, 0, 0], ["Cu", "4e", 0, 0.3456, 0.25], ["Zn", "4e", 0, 0.6842, 0.25], ["F", "8f", 0.1505, 0.4927, 0.8618], ["F", "8f", 0.1647, 0.1571, 0.8751], ["F", "8f", 0.1877, 0.197, 0.3531]], "relaxed_in": "r²SCAN+U (U = 3 eV on Cu)", "before_relaxation": {"source": "a calculated one from the Alexandria database", "space_group": "P-31c", "cell": {"a": 5.316, "c": 9.868}, "sites": [["Ag", "2b", 0, 0, 0], ["Cu", "2c", "1/3", "2/3", 0.25], ["Zn", "2d", "2/3", "1/3", 0.25], ["F", "12i", 0.0134, 0.3657, 0.1406]]}}, "notes_on_the_results": {"notes": ["The crystal's relaxation began in space group P-31c with 18 atoms in the primitive cell, and didn't keep that symmetry.", "Occupations of the d shells' natural orbitals, out of 1 for each spin, with U = 3 eV on Cu: Cu, majority 1.00 × 2, 0.99 × 3 and minority 1.00 × 2, 0.99, 0.97, 0.22.", "The electrons with a U may settle in several states, and this is the lowest that a search found in this cell. The orbitals with a U have less symmetry than the starting structure, and the atoms were free to follow.", "The crystal has moments on Ag, which has no U, and in our tests on such compounds the gap in r²SCAN+U was typically a third of HSE06's."]}, "run_times": {"relaxation_and_ground_state": ["The learned potential PET-MAD, first guess at the structure, which DFT may not use (18 atoms): 11 s on 4 vCPUs (AMD EPYC).", "r²SCAN+U single point (18 atoms, 48 k-points, spin-polarised): 38 s on 4 vCPUs (AMD EPYC).", "r²SCAN+U search for the lowest filling of the orbitals, 3 runs (spin-polarised, light settings): from 40 s (36 atoms, 8 k-points) to 4.0 min (18 atoms, 12 k-points) on 4 vCPUs (AMD EPYC), summing to 6.5 min.", "r²SCAN+U single point, 8 runs (18 atoms): from 17 s to 55 s (both of those: 48 k-points, spin-polarised) on 4 vCPUs (AMD EPYC), summing to 4.2 min.", "r²SCAN+U single point, 18 runs (spin-polarised): from 13 s (36 atoms, 12 k-points, light settings) to 1.9 min (36 atoms, 96 k-points) on 16 vCPUs (AMD EPYC), summing to 12 min.", "r²SCAN+U relaxation, 3 runs (18 atoms, spin-polarised): from 30 s (75 k-points, 8 steps) to 2.3 min (196 k-points, 13 steps) on 16 vCPUs (AMD EPYC), summing to 3.4 min.", "r²SCAN+U single point with band energies, 3 runs (36 atoms, 96 k-points, spin-polarised): from 53 s (bands at 30 k-points) to 1.7 min (bands at 153 k-points) on 16 vCPUs (AMD EPYC), summing to 3.5 min.", "Together these used 5.8 vCPU-hours."]}}